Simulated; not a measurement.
{"formula": "ScNbRu2", "space_group": "P4/mmm", "property": "orbital make-up of the electronic states", "method": {"name": "r²SCAN, with Löwdin's projections of the states", "program": "our DFT code", "known_error": "In our tests on 61 crystals, our DFT code and VASP agreed within 0.05 eV on a centre and 1 point on a share nine times in ten, but another choice of orbitals often changes a share by 10 to 60% of itself, and typically moves a centre by 0.1 eV, or by 0.3 for an early metal's d and 0.7 for a metal's p."}, "notes": ["Our DFT code projects the states on free atoms' orbitals, made orthogonal by Löwdin's method, and our own script averages over energy, so counts and shares are approximate.", "A shell's centre is the mean energy of the middle 80% of its filled states, over all its element's atoms, and its marks are the means around their 10% and 90% points. Its count includes its share of the bonds, so a formally empty shell has one too.", "Energies are from the Fermi level, and states are counted down to −12 eV, or −17 for Sc 3d and Nb 4d. A shell may have gaps between its marks, so its centre is a mean and needn't be a level. Weight in a distant band can pull a mark far out, and the centre too.", "Densities of states are of both spins, and are converged to about 5%, except beside narrow peaks and in dips. Those at the Fermi level are averaged over about 0.1 eV, so beside a steep edge they take in its tail.", "The rest of the states lies in shells that aren't named, such as most elements' outer s, or in no orbital, as between the atoms. Most metals' empty p shells aren't projected on, so their neighbours' counts and shares take in part of that weight.", "The d shell of Sc is wide enough to take in part of the neighbours' states, so its weight in the filled states and at the Fermi level can be too high."], "structure": {"cell": {"a": 4.487, "c": 3.165}, "sites": [["Sc", "1a", 0, 0, 0], ["Nb", "1c", 0.5, 0.5, 0], ["Ru", "2e", 0, 0.5, 0.5]], "relaxed_in": "r²SCAN", "starting_structure": "a calculated one from the Open Quantum Materials Database"}, "values": {"filled_shells": {"Sc 3d": {"electrons_per_atom": 1.8, "centre_eV": -2.67, "lower_mark_eV": -4.4, "upper_mark_eV": -1.0}, "Nb 4d": {"electrons_per_atom": 4.0, "centre_eV": -3.2, "lower_mark_eV": -4.7, "upper_mark_eV": -1.2}, "Ru 4d": {"electrons_per_atom": 7.4, "centre_eV": -2.86, "lower_mark_eV": -4.4, "upper_mark_eV": -1.4}}, "states_at_the_fermi_level_per_eV_per_atom": 0.25, "mean_states_per_eV_per_atom_in_ranges_from_the_fermi_level": {"−1.5 to 0 eV": 0.52, "−0.3 to 0 eV": 0.24, "0 to 0.3 eV": 0.27, "0 to 1.5 eV": 1.12}, "shares_at_the_fermi_level_percent": {"Nb 4d": 34, "Ru 4d": 32, "Sc 3d": 14, "the rest": 20}, "states_at_the_fermi_level_per_eV_per_atom_of_its_element": {"Sc 3d": 0.14, "Nb 4d": 0.34, "Ru 4d": 0.16}}, "ground_state": {"method": "r²SCAN", "program": "our DFT code", "energy_above_hull_meV_per_atom": 25, "magnetic_order": "none"}, "notes_on_the_results": {"notes": ["Within 1.5 eV of the Fermi level the density of states, per eV and atom and averaged over about 0.1 eV, is highest (1.91) at +0.80 eV. Within 1.5 eV of the Fermi level it is lowest (0.24) at −0.10 eV.", "The remaining notes are on the crystal's structure and ground state.", "The crystal lies 25 meV per atom above another structure of this formula, one from the Materials Project in space group Fm-3m."]}, "run_times": {"this_property": ["Our DFT code, r²SCAN single point with density of states (4 atoms, 704 k-points, 4,725-point k-mesh for the density of states): 15 s on 4 vCPUs (AMD EPYC)."]}}